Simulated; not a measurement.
{"formula": "V3SI7", "space_group": "Cm", "property": "electric field gradients and quadrupole couplings", "method": {"name": "r²SCAN+U+rVV10 (U = 1 eV on V)", "program": "dft", "known_error": "In our tests on 74 crystals, none a known magnet or with a U, 83 quadrupole couplings lay typically 10% from the measured ones, but small ones can be far off, and in four salts with nearly degenerate d orbitals Fe's Mössbauer splittings were mostly 1.6 to 3 times too large."}, "notes": ["The gradients are for atoms at rest. Vzz is the tensor's principal value of largest size. A coupling is the size of eQVzz/h, for the isotope's tabulated quadrupole moment Q (Stone, IAEA, INDC(NDS)-0833, 2021). A site's number counts its element's sites in the structure's order.", "Spin–orbit coupling is left out, which can move the gradients at and beside I. In our tests it moved some heavy elements' by next to nothing, and Bi's in Bi₂Se₃ by over half.", "The gradients are those of the magnetic state, whose order, uneven filling of the orbitals or slight distortion can give a site a gradient or an asymmetry that the structure's symmetry forbids. Where it makes a site's atoms differ, the largest is given. An NQR line leaves out the hyperfine field of that order, which would split it.", "The remaining notes are on the crystal's structure and ground state.", "The ground state's two gaps alone don't show whether spin–orbit coupling has inverted the bands.", "In our tests on five chlorides and bromides, the gap in r²SCAN with a U was up to 1.5 eV too narrow.", "With spin–orbit coupling a gap in r²SCAN+U+rVV10 is usually too narrow, unless the bands are inverted, so it needn't be nearer the real one than the gap without.", "r²SCAN+U+rVV10 can choose the wrong magnetic order, or give one to a crystal that really has none.", "With a U, an order of the d orbitals can distort a crystal far more than it really does."], "caution": "The crystal's structure or ground state is in some doubt; see the notes after the results.", "values": {"sites": {"V1": {"Vzz_1e21_V_per_m2": -8.37, "asymmetry": 0.02, "isotope": "51V", "quadrupole_coupling_size_MHz": 10.5, "highest_NQR_line_MHz": 2.26}, "V2": {"Vzz_1e21_V_per_m2": 5.53, "asymmetry": 0.42, "isotope": "51V", "quadrupole_coupling_size_MHz": 6.95, "highest_NQR_line_MHz": 1.46}, "S": {"Vzz_1e21_V_per_m2": 0.85, "asymmetry": 0.65, "isotope": "33S", "quadrupole_coupling_size_MHz": 1.43, "highest_NQR_line_MHz": 0.764}, "I1": {"Vzz_1e21_V_per_m2": -36.6, "asymmetry": 0.02, "Vzz_axis": "at 89° to its shortest bond (to V)", "isotope": "127I", "quadrupole_coupling_size_MHz": 608, "highest_NQR_line_MHz": 182}, "I2": {"Vzz_1e21_V_per_m2": -35.1, "asymmetry": 0.31, "Vzz_axis": "at 87° to its shortest bond (to V)", "isotope": "127I", "quadrupole_coupling_size_MHz": 584, "highest_NQR_line_MHz": 172}, "I3": {"Vzz_1e21_V_per_m2": -7.97, "asymmetry": 0.38, "Vzz_axis": "along c", "isotope": "127I", "quadrupole_coupling_size_MHz": 133, "highest_NQR_line_MHz": 38.8}, "I4": {"Vzz_1e21_V_per_m2": -28.8, "asymmetry": 0.22, "Vzz_axis": "at 89° to its shortest bond (to V)", "isotope": "127I", "quadrupole_coupling_size_MHz": 479, "highest_NQR_line_MHz": 142}, "I5": {"Vzz_1e21_V_per_m2": -29.2, "asymmetry": 0.52, "Vzz_axis": "at 88° to its shortest bond (to V)", "isotope": "127I", "quadrupole_coupling_size_MHz": 486, "highest_NQR_line_MHz": 139}}}, "structure": {"cell": {"a": 13.669, "b": 7.773, "c": 6.614, "beta": 90.55}, "sites": [["V", "2a", 0, 0, 0], ["V", "4b", 0.2395, 0.2319, 0.9951], ["S", "2a", 0.1604, 0, 0.832], ["I", "2a", 0.3302, 0, 0.2534], ["I", "2a", 0.6645, 0, 0.7587], ["I", "2a", 0.8269, 0, 0.2399], ["I", "4b", 0.0799, 0.2464, 0.25], ["I", "4b", 0.4107, 0.2515, 0.7639]], "relaxed_in": "r²SCAN+U+rVV10 (U = 1 eV on V)", "starting_structure": "a guess, made by putting other elements into a structure that a learned potential had relaxed, and scaling its cell"}, "ground_state": {"method": "r²SCAN+U+rVV10", "program": "dft", "energy_above_hull_meV_per_atom": 47, "magnetic_order": "ferromagnetic", "kind_of_order_is_decided_in_this_method": false}, "notes_on_the_results": {"notes": ["By Löwdin's projections, I1's p orbital along the axis of Vzz holds 1.92 electrons, and the two across it 1.69 each on average; I2's p orbital along the axis of Vzz holds 1.92 electrons, and the two across it 1.71 each on average; I5's p orbital along the axis of Vzz holds 1.88 electrons, and the two across it 1.71 each on average. These counts move charge from anions to cations, so they compare only between sites with like neighbours, and to about 0.03 electron. In our tests such counts followed large changes of a gradient, but not always those of about 10%.", "The remaining notes are on the crystal's structure and ground state.", "The crystal's relaxation began in space group P3m1 with 11 atoms in the primitive cell, and didn't keep that symmetry.", "The magnetic order is undecided, since the states that were compared may fill their orbitals differently.", "The electrons with a U may settle in several states, and this is the lowest that a search found in this cell."]}, "run_times": {"this_property": ["r²SCAN+U+rVV10 single point with electric field gradients (11 atoms, 150 k-points, spin-polarised): 2.0 min on 16 vCPUs (Intel Xeon).", "r²SCAN+U+rVV10 single point (11 atoms, 150 k-points, spin-polarised): 2.7 min on 16 vCPUs (Intel Xeon).", "Together these used 75 vCPU-minutes."]}}